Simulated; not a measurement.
{"formula": "ErCuW2O8", "space_group": "P2/c", "property": "effective masses", "method": {"name": "r²SCAN without spin–orbit coupling or phonons, as the bare bands' conductivity masses, averaged over each edge's carriers at 300 K", "program": "Our DFT code and BoltzTraP2 26.3.1"}, "notes": ["A carrier's mass is the harmonic mean over directions.", "The distance to the next band is the least at one k-point, among the states within 0.1 eV of the edge.", "Spin–orbit coupling on its heavy atoms can change the masses markedly.", "Real 4f levels, which are left out, can lie within the gap, and then take the place of a band edge.", "Coordinates of k are in the reciprocal axes of the conventional cell.", "The remaining notes are on the crystal's structure and ground state.", "Er is calculated as trivalent, with its 4f electrons held in the core, so their moment and levels are left out. Its PAW file is pslibrary's, regenerated with an added f projector that was set by agreement with VASP.", "r²SCAN binds monovalent Cu in oxides too weakly against divalent Cu and the metal, by about 0.1 eV for each Cu atom in our test against measurement. So it makes Cu₂O unstable against CuO and Cu, though the real one is stable.", "r²SCAN puts Cu's and Ag's filled d levels too high, so such a compound's gap is typically 0.8 to 1.5 eV too narrow, and can close.", "The ground state's values with spin–orbit coupling are our DFT code's without it, plus the changes that VASP finds in r²SCAN, since our DFT code can't add it with our PAW files that hold 4f electrons in the core."], "caution": "Some of these results are doubtful; see the notes after them.", "values": {"electron_mass_mₑ": 3.2, "electron_masses_by_direction_mₑ": {"along b": 2.3, "at 2° from [10−1]": 2.7, "at 22° from the normal to the bc plane": 7.9}, "electron_density_of_states_mass_mₑ": 4.6, "effective_density_of_conduction_states_at_300_K_per_cm3": 2.4e+20, "conduction_bottom_at": "zone-boundary point k = (0, 0.5, 0)", "distance_to_the_next_conduction_band_eV": 0.0, "hole_mass_mₑ": 3.1, "hole_masses_by_direction_mₑ": {"at 11° from c": 1.6, "at 11° from the normal to the bc plane": 4.1, "along b": 9.2}, "hole_density_of_states_mass_mₑ": 3.2, "effective_density_of_valence_states_at_300_K_per_cm3": 1.4e+20, "valence_top_at": "zone-boundary point k = (0.5, 0.5, 0)", "distance_to_the_next_valence_band_eV": 0.17}, "structure": {"cell": {"a": 4.982, "b": 5.845, "c": 10.828, "beta": 114.04}, "sites": [["Er", "2e", 0, 0.188, 0.25], ["Cu", "2f", 0.5, 0.7868, 0.25], ["W", "4g", 0.2352, 0.3217, 0.9844], ["O", "4g", 0.1513, 0.4143, 0.6143], ["O", "4g", 0.2137, 0.1305, 0.1095], ["O", "4g", 0.2712, 0.1306, 0.8621], ["O", "4g", 0.3478, 0.387, 0.4056]], "relaxed_in": "r²SCAN", "starting_structure": "a calculated one from the Materials Project"}, "ground_state": {"method": "r²SCAN", "program": "our DFT code", "energy_above_hull_meV_per_atom": 13, "magnetic_order_without_4f_moments": "none"}, "notes_on_the_results": {"notes": ["The gap of these bands, 1.10 eV, is well under HSE06's with spin–orbit coupling, 2.03, so their edges may be other states than the real ones, or have other shapes."], "on_the_method": {"known_error": "We have no test on bands as narrow as its electrons' and holes', whose masses depend strongly on the functional, and whose real carriers often hop as small polarons."}}, "run_times": {"this_property": ["Our DFT code, r²SCAN single point with band energies, 5 runs (24 atoms, 36 k-points): from 10 s (bands at 57 k-points) to 29 s (bands at 320 k-points) on 16 vCPUs (AMD EPYC), summing to 1.8 min.", "Our DFT code, r²SCAN single point with band energies (24 atoms, 36 k-points, bands at 1 k-point): 15 s on 4 vCPUs (AMD EPYC).", "BoltzTraP2, band interpolation and Boltzmann transport (24 atoms, 7 bands, 563 irreducible k-points): 8 s on 4 vCPUs (AMD EPYC).", "Together these used 30 vCPU-minutes."]}}